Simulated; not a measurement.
{"formula": "MgRhSn4", "space_group": "I4/mcm", "property": "orbital make-up of the electronic states", "method": {"name": "r²SCAN, with Löwdin's projections of the states", "program": "our DFT code", "known_error": "In our tests on 61 crystals, our DFT code and VASP agreed within 0.05 eV on a centre and 1 point on a share nine times in ten, but another choice of orbitals often changes a share by 10 to 60% of itself, and typically moves a centre by 0.1 eV, or by 0.3 for an early metal's d and 0.7 for a metal's p."}, "notes": ["Our DFT code projects the states on free atoms' orbitals, made orthogonal by Löwdin's method, and our own script averages over energy, so counts and shares are approximate.", "A shell's centre is the mean energy of the middle 80% of its filled states, over all its element's atoms, and its marks are the means around their 10% and 90% points. Its count includes its share of the bonds, so a formally empty shell has one too.", "Energies are from the Fermi level, and states are counted down to −12 eV, or −17 for Sn 5s and Sn 5p. A shell may have gaps between its marks, so its centre is a mean and needn't be a level. Weight in a distant band can pull a mark far out, and the centre too.", "Densities of states are of both spins, and are converged to about 5%, except beside narrow peaks and in dips. Those at the Fermi level are averaged over about 0.1 eV, so beside a steep edge they take in its tail.", "The rest of the states lies in shells that aren't named, such as most elements' outer s, or in no orbital, as between the atoms. Most metals' empty p shells aren't projected on, so their neighbours' counts and shares take in part of that weight.", "These states are calculated without spin–orbit coupling, which would split Sn 5p.", "The remaining notes are on the crystal's structure and ground state.", "r²SCAN puts grey tin, the reference for Sn, about 0.1 eV per atom too far below white tin, the metal (against the real difference in Mehl et al., arXiv:2010.07168). So a metal's formation energy can be about 0.1 eV too high for each Sn atom, as our fit to measured intermetallics also finds, with a wide scatter. That changes its energy above the hull only where elemental Sn is a competing phase."], "values": {"filled_shells": {"Rh 4d": {"electrons_per_atom": 8.5, "centre_eV": -3.02, "lower_mark_eV": -4.8, "upper_mark_eV": -1.5}, "Sn 5s": {"electrons_per_atom": 1.6, "centre_eV": -7.36, "lower_mark_eV": -10.5, "upper_mark_eV": -2.2}, "Sn 5p": {"electrons_per_atom": 2.6, "centre_eV": -3.65, "lower_mark_eV": -8.4, "upper_mark_eV": -1.1}}, "states_at_the_fermi_level_per_eV_per_atom": 0.45, "mean_states_per_eV_per_atom_in_ranges_from_the_fermi_level": {"−1.5 to 0 eV": 0.33, "−0.3 to 0 eV": 0.42, "0 to 0.3 eV": 0.41, "0 to 1.5 eV": 0.47}, "shares_at_the_fermi_level_percent": {"Sn 5p": 44, "Rh 4d": 25, "Sn 5s": 21, "the rest": 10}, "states_at_the_fermi_level_per_eV_per_atom_of_its_element": {"Rh 4d": 0.67, "Sn 5s": 0.14, "Sn 5p": 0.3}}, "structure": {"cell": {"a": 6.775, "c": 11.685}, "sites": [["Mg", "4c", 0, 0, 0], ["Rh", "4a", 0, 0, 0.25], ["Sn", "16l", 0.1563, 0.6563, 0.1406]], "relaxed_in": "r²SCAN", "starting_structure": "a calculated one, made by putting other elements into a structure from the Materials Project or the Crystallography Open Database and relaxing it with the learned potential PET-OMat"}, "ground_state": {"method": "r²SCAN", "program": "our DFT code", "energy_above_hull_meV_per_atom": 59, "magnetic_order": "none"}, "notes_on_the_results": {"notes": ["Within 1.5 eV of the Fermi level the density of states, per eV and atom and averaged over about 0.1 eV, is highest (0.55) at +0.55 eV. Within 1.5 eV of the Fermi level it is lowest (0.20) at −0.50 eV."]}, "run_times": {"this_property": ["Our DFT code, r²SCAN single point with density of states (12 atoms, 6×6×6 k-mesh, 11×11×11 k-mesh for the density of states): 21 s on 16 vCPUs (AMD EPYC)."]}}